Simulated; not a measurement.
{"property": "core-level binding energies and their shifts (XPS)", "surface": "bare Ru(0001)", "species": "SiCl4 (silicon tetrachloride), adsorbed whole. 3 of its Cl are each bonded to 1 Ru of the surface.", "structure_from": "r²SCAN+rVV10 in our DFT code relaxed it, after a search with a learned potential. It's the lowest structure found in which the adsorbate stays whole, but the search also met a lower product of a reaction. In that functional it lies at -0.81 eV from the clean slab and the free adsorbate.", "series": ["Core levels after adsorption of the chlorosilanes on bare Ru(0001), changing the number of Cl", "Core levels after adsorption of the methylchlorosilanes on bare Ru(0001), changing the number of Cl", "Core levels after adsorption of the compounds SiX4 on bare Ru(0001), changing the ligands", "Core levels after adsorption of the compounds MCl4 on bare Ru(0001), changing the central atom M", "Core levels after adsorption of SiCl4 on the close-packed faces of bare metals, changing the metal", "Core levels after adsorption of SiCl4 on the metals, nitrides and oxides that meet in selective deposition, changing the surface", "Core levels after adsorption of SiCl4 on Ru(0001), changing how the surface is ended"], "slab": "The slab was cut from the bulk crystal, with 4 atomic layers. The lowest 2 are held at the bulk's places. Here its cell has 64 Ru, Si and 4 Cl in all, on 1.01 nm², which makes 0.99 of the added species per nm².", "definition": "A binding energy is the energy that takes one electron out of that atom's core shell, with the other electrons relaxed and the nuclei held, as in the main line of an X-ray photoelectron spectrum (XPS). It counts from the Fermi level. For a shift from a gas, the clean face's work function is added. A shift is this line less the other, so that a positive one is a higher binding energy. Its initial-state part is the change in the depth of the shell's Kohn–Sham level without a hole, and its final-state part is the rest, which is negative where the hole is better screened. Satellites, multiplets and vibrations are left out.", "method": "Plane-wave PAW DFT in VASP 6.6.1, in r²SCAN, RPBE and PBEsol, all on that one structure, with a cutoff of 450 eV, real-space projectors, Gaussian smearing of 0.15 eV, a shifted 3×3 mesh, and the Coulomb kernel cut off across the vacuum. The PAW files are Ru, Si_GW and Cl_GW. Each energy is the difference of two self-consistent total energies, with and without the hole (ΔSCF). The hole is spherical and has no spin, and the rest of the core is frozen. The runs have no spin. The electron goes to the Fermi level. Our own classical correction, for a charge and its mirror image with the calculated dipole, takes out the repulsion of the hole's periodic images. Charges are Bader's, from critic2, and count the hole's own. They're only a rough guide to a shift, since a hole makes its atom's basin swell, and the border between two atoms of one element moves easily. So a species' gain of Bader electrons overstates what the hole draws from the slab, most of all where its atom is bonded to the surface. A bond here is a distance within about 0.4 Å of the sum of two covalent radii.", "scale": "The calculation gives only differences, so each functional is made to match one measured line of each element, which no shift depends on: Si 2p3/2 at 107.1 eV in SiH4 gas (our estimate from the 107.3 eV that Ozaki et al., 2016 give for Si 2p, which we take for the doublet's centre); Cl 2p3/2 at 207.39 eV in HCl gas (as given by Beach, 1985); Ru 3d5/2 at 280 eV from the Fermi level in ruthenium (as given by the X-Ray Data Booklet).", "known_errors": "Our lab check was on faces of metals, clean and with atoms or small molecules. r²SCAN missed 19 measured shifts of the substrate's own top atoms by 0.07 eV on average, or 20% of their mean size (RPBE by 0.06 eV and PBEsol by 0.06 eV), and by 0.1 at most, and had the right sign in 15 of the 15 of 0.2 eV or more. It missed 34 binding energies by 0.20 eV on average, or 0.05% (RPBE by 0.26 eV and PBEsol by 0.27 eV), and by 0.7 at most. In a change of those from one species or surface to another it missed by 0.29 eV, or 23% of the changes' mean size. That met our own marks. It had no case like this one, with such a species on this sort of substrate, so these values' errors may be larger. On the molecules by which we chose the PAW files, r²SCAN's shifts differed on average from those of all-electron PySCF, whose whole core relaxes, by 0.18 eV for Si (7%; 6 molecules; 0.11 eV in the final-state part alone), 0.09 eV for Cl (3%; 7 molecules; 0.03 eV in the final-state part alone) and 0.34 eV for Ru (5%; 3 molecules; 0.07 eV in the final-state part alone). In tests on Al, Cu or Ru, a line moved by 0.02 eV on average and 0.07 at most with the holes twice as far apart, at the same coverage (6 holes, in PBEsol); by 0.01 eV on average and 0.02 at most with a finer k-mesh (6 holes, in PBEsol); by 0.04 eV on average and 0.14 at most with a cutoff of 600 eV and exact projectors (6 holes, in r²SCAN). At the top of a tall species the holes' distance moved one by 0.11 eV. No thicker slab of a metal was tested. No shift of a surface species from a free molecule was checked against measurements, and such a one also has the error of the face's vacuum level. The lines are for this coverage, and include the field of the species in the other cells. In three PBEsol tests outside metals, a quarter of the coverage moved a line by 0.14 to 0.37 eV, or 14 to 27% of the species' change to the vacuum level. A line also depends on its structure: bonds 0.02 Å shorter moved one molecule's Hf 4f by 0.22 eV.", "substrate": {"about": "Its own lines are of a hole in a supercell of 96 atoms of the bulk crystal, at the slab's calculated lattice. The scales' crystals have lattices of their own, so even a pure metal's line can differ a little from the one that sets its scale.", "binding_energy_eV": {"Ru 3d5/2": {"r²SCAN": 279.99, "RPBE": 280.0, "PBEsol": 279.99}}, "clean_face's_work_function_eV": {"r²SCAN": 5.05, "RPBE": 4.87, "PBEsol": 5.17}, "work_function_with_the_species_in_r²SCAN_eV": 3.99}, "lines": [{"line": "Si 2p3/2", "atom": "Si1", "which_is": "Si in SiCl4, bonded to 4 Cl", "atoms_like_it_with_itself": 1, "bond_lengths_ang": {"Cl": [2.02, 2.04, 2.04, 2.04]}, "height_over_the_clean_face's_outermost_heavy_atom_ang": 3.4, "binding_energy_eV": {"r²SCAN": 103.34, "RPBE": 103.02, "PBEsol": 103.01}, "shifts": [{"from": "free SiCl4's Si bonded to 4 Cl", "eV": {"r²SCAN": -1.82, "RPBE": -2.02, "PBEsol": -1.81}, "initial-state_part_in_r²SCAN_eV": 1.36, "final-state_part_in_r²SCAN_eV": -3.18}], "in_r²SCAN": {"bader_charge_without_and_with_the_hole_e": [2.85, 1.86], "species'_gain_of_bader_electrons_with_the_hole": 0.98, "correction_for_the_hole's_images_already_included_eV": 0.0}}, {"line": "Cl 2p3/2", "atom": "Cl2", "which_is": "Cl in SiCl4, bonded to Si, and to Ru of the surface", "atoms_like_it_with_itself": 3, "bond_lengths_ang": {"Si": [2.04], "surface Ru": [2.65]}, "height_over_the_clean_face's_outermost_heavy_atom_ang": 2.7, "binding_energy_eV": {"r²SCAN": 200.74, "RPBE": 200.58, "PBEsol": 200.53}, "shifts": [{"from": "free SiCl4's Cl bonded to Si", "eV": {"r²SCAN": -0.93, "RPBE": -1.15, "PBEsol": -0.99}, "initial-state_part_in_r²SCAN_eV": 1.81, "final-state_part_in_r²SCAN_eV": -2.74}], "in_r²SCAN": {"bader_charge_without_and_with_the_hole_e": [-0.73, -0.15], "species'_gain_of_bader_electrons_with_the_hole": 0.61, "correction_for_the_hole's_images_already_included_eV": -0.01}}, {"line": "Cl 2p3/2", "atom": "Cl3", "which_is": "Cl in SiCl4, bonded to Si", "atoms_like_it_with_itself": 1, "bond_lengths_ang": {"Si": [2.02]}, "height_over_the_clean_face's_outermost_heavy_atom_ang": 5.4, "doubt": "The hole draws much of an electron from the slab, although it lies over 4 Å above the surface. That state may be weak in a spectrum, whose main line would then lie higher.", "binding_energy_eV": {"r²SCAN": 200.82, "RPBE": 200.61, "PBEsol": 200.55}, "shifts": [{"from": "free SiCl4's Cl bonded to Si", "eV": {"r²SCAN": -0.85, "RPBE": -1.12, "PBEsol": -0.97}, "initial-state_part_in_r²SCAN_eV": 1.41, "final-state_part_in_r²SCAN_eV": -2.26}], "in_r²SCAN": {"bader_charge_without_and_with_the_hole_e": [-0.72, -0.12], "species'_gain_of_bader_electrons_with_the_hole": 0.81, "correction_for_the_hole's_images_already_included_eV": -0.11}}, {"line": "Ru 3d5/2", "atom": "Ru4", "which_is": "surface Ru bonded to 9 Ru, and to Cl of the species", "atoms_like_it_with_itself": 3, "bond_lengths_ang": {"Ru": "2.59 to 2.76", "species Cl": [2.65]}, "height_over_the_clean_face's_outermost_heavy_atom_ang": 0.0, "binding_energy_eV": {"r²SCAN": 279.67, "RPBE": 279.67, "PBEsol": 279.71}, "shifts": [{"from": "the substrate's own line", "eV": {"r²SCAN": -0.33, "RPBE": -0.32, "PBEsol": -0.28}, "initial-state_part_in_r²SCAN_eV": -0.27, "final-state_part_in_r²SCAN_eV": -0.06}], "in_r²SCAN": {"bader_charge_without_and_with_the_hole_e": [0.0, -0.27], "correction_for_the_hole's_images_already_included_eV": 0.0}}], "agreement_of_the_functionals": {"shifts_whose_sign_they_agree_on": 4, "shifts_whose_sign_they_disagree_on": 0, "their_mean_span": "0.19 eV, or 19% of the shifts' mean size"}, "clean_face's_top_atoms'_binding_energies_in_r²SCAN_eV": ["Ru bonded to 9 Ru, 0.0 Å deep: 279.65", "Ru bonded to 12 Ru, 2.0 Å deep: 280.16"], "structure": {"about": "In Å, with z along the outward normal. The atoms with lines are numbered, and the rest of the species and the slab's nearest atoms follow.", "cell_ang": [[10.788, 0.0, 0.0], [-5.394, 9.343, 0.0], [0.0, 0.0, 22.0]], "atoms": ["Si1 0.00 0.00 0.00", "Cl2 1.66 0.96 -0.70", "Cl3 0.00 0.00 2.02", "Ru4 0.00 -1.59 -3.33", "Cl 0.00 -1.92 -0.70", "Cl -1.66 0.96 -0.70", "Ru 0.00 -3.12 -5.41", "Ru -1.34 -0.78 -5.40", "Ru 1.35 -0.78 -5.40", "Ru -1.38 0.80 -3.33", "Ru 1.38 0.80 -3.33", "Ru 1.36 -3.91 -3.38", "Ru -1.36 -3.91 -3.38", "Ru 2.73 -1.57 -3.38", "Ru -2.73 -1.58 -3.38"]}, "run_times": ["the ground state of a slab in VASP, in PBEsol and then RPBE and then r²SCAN (69 atoms): 1,160 s on 16 vCPUs (AMD EPYC).", "a core hole of a slab in VASP, in PBEsol and then RPBE and then r²SCAN, 4 runs (69 atoms): 1,686 to 2,452 s each on 16 vCPUs (AMD EPYC, Intel Xeon)."]}